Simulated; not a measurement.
{"formula": "BaMoO4Cl", "space_group": "C2/m", "property": "spin–orbit splittings at the band edges", "method": {"name": "r²SCAN with spin–orbit coupling", "program": "dft", "known_error": "In our tests on 11 semiconductors with no atom heavier than tellurium, r²SCAN's split-off energies were typically 5% under the measured ones (in Carrier and Wei, arXiv:cond-mat/0403409), while its gaps are usually too narrow, and its spin splittings have had only one test against measurement (Sakano et al., arXiv:1205.3005)."}, "notes": ["The bands, and so the gap, were made self-consistent with spin–orbit coupling, with no atom moved.", "The crystal has an inversion, which with time reversal keeps every level twofold, so no band's spins are split.", "Coordinates of k are in the reciprocal axes of the conventional cell.", "The remaining notes are on the crystal's structure and ground state.", "The gap in r²SCAN+rVV10 is typically 20 to 30% too narrow, by our tests."], "caution": "The crystal's structure or ground state is in some doubt; see the notes after the results.", "structure": {"cell": {"a": 13.355, "b": 6.149, "c": 7.018, "beta": 113.51}, "sites": [["Ba", "4i", 0.1703, 0, 0.2467], ["Mo", "4i", 0.154, 0, 0.7347], ["O", "4i", -0.0434, 0, 0.1853], ["O", "4i", 0.2705, 0, 0.9675], ["O", "8j", 0.1589, 0.2267, 0.5821], ["Cl", "4i", 0.4716, 0, 0.8441]], "relaxed_in": "r²SCAN+rVV10", "starting_structure": "a calculated one from the Alexandria database"}, "values": {"r²SCAN_gap_without_the_coupling_eV": 2.69, "r²SCAN_gap_with_the_coupling_eV": 2.69, "valence_top_at": "zone-boundary point k = (1, 0, 0)", "conduction_bottom_at": "near k = (0, 0.39, 0.5)", "valence_spin_splitting_meV": 0, "valence_spin_splitting_coefficient_α_eV_Å": 0, "conduction_spin_splitting_meV": 0, "conduction_spin_splitting_coefficient_α_eV_Å": 0}, "ground_state": {"method": "r²SCAN+rVV10", "program": "dft", "energy_above_hull_meV_per_atom": 128, "magnetic_order": "none"}, "notes_on_the_results": {"notes": ["Without the coupling, neither edge is a threefold level that lies clear of the other bands, so no split-off energy is given.", "The remaining notes are on the crystal's structure and ground state.", "The crystal's relaxation moved far from the starting structure."]}, "run_times": {"this_property": ["r²SCAN single point (14 atoms, 36 k-points): 14 s on 4 vCPUs (Intel Xeon).", "r²SCAN single point (14 atoms, 180 k-points): 12 s on 16 vCPUs (Intel Xeon).", "r²SCAN single point with band energies (14 atoms, 36 k-points, bands at 90 k-points): 5 s on 16 vCPUs (Intel Xeon).", "r²SCAN single point with band energies (14 atoms, 36 k-points, bands at 49 k-points): 21 s on 4 vCPUs (Intel Xeon).", "r²SCAN+SOC single point with band energies (14 atoms, 36 k-points, with a search for the band edges over many further k-points): 18 s on 16 vCPUs (Intel Xeon).", "Together these used 12 vCPU-minutes."]}}